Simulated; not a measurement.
{"formula": "K2MnBr5", "space_group": "I4mm", "property": "magnetocrystalline anisotropy and orbital moments", "method": {"name": "r²SCAN with spin–orbit coupling, in the projected form, by second variation", "program": "dft", "known_error": "Our tests hardly cover such a crystal, and so don't give its error. r²SCAN has no unique form for spins that can tilt. On 60 random magnets with small cells, in the DFT code but with older PAW data and coarser k-meshes, the spin–orbit part in its multicollinear form, which we trust less, differed from the projected form's by a median of 21%, and had the other sign for 6. In the projected form, second variation came within 10% of self-consistent runs for 56 of the 58 of those that had both."}, "notes": ["The anisotropy is for 0 K, and includes the dipolar energy. We haven't tested the orbital moments against measurements.", "An element's sites are numbered as they come in the structure.", "The remaining notes are on the crystal's structure and ground state.", "In our tests on five chlorides and bromides, the gap in r²SCAN with a U was up to 1.5 eV too narrow.", "r²SCAN+U+rVV10 can choose the wrong magnetic order, or give one to a crystal that really has none."], "caution": "Some of these results are doubtful; see the notes after them.", "structure": {"cell": {"a": 7.636, "c": 9.046}, "sites": [["K", "4b", 0, 0.5, 0], ["Mn", "2a", 0, 0, 0.2132], ["Br", "2a", 0, 0, 0.9393], ["Br", "8c", 0.2271, 0.2271, 0.2557]], "relaxed_in": "r²SCAN+U+rVV10 (U = 1.7 eV on Mn)", "starting_structure": "a calculated one from the Alexandria database"}, "values": {"anisotropy_constant_MJ_per_m3": -0.032, "anisotropy_energy_meV_per_magnetic_atom": -0.052, "easy_plane_at_right_angles_to": "c", "direction_is_clear_of_the_known_error": false, "spin_magnetisation_T": 0.18, "orbital_moments_μB": {"spins along c": {"Mn": 0.024, "Br1": -0.007, "Br2": 0.007}, "spins along a": {"Mn": 0.03, "Br1": 0.0, "Br2": 0.005}}}, "ground_state": {"method": "r²SCAN+U+rVV10", "program": "dft", "energy_above_hull_meV_per_atom": 71, "magnetic_order": "ferromagnetic"}, "notes_on_the_results": {"notes": ["These values may be far off, even in sign, since it is an insulator whose Mn has 4 of one spin's d orbitals, and none of the other's, over 80% full.", "Spin–orbit coupling is added to the collinear state by second variation. In r²SCAN the spin moments within atomic spheres are Mn 3.82, Br2 −0.04 μB. This calculation leaves out the U, so its moments and gap differ from the ground state's. Without spin–orbit coupling, and on a rough k-mesh, the gap is about 0.7 eV.", "The spins come out lying in the plane at right angles to c. Along c they cost 0.052 meV per magnetic atom more, so K = −0.0316 MJ/m³, to within about 0.0302 from the k-points and their smearing. K is too near its error, so which direction is easier isn't settled.", "In meV per magnetic atom, the energy along a less that along c is made of −0.057 from spin–orbit coupling in second variation and +0.005 from the dipolar fields between the atoms (without a sample's shape). Half the change in each element's spin–orbit energy is K +0.000, Mn −0.109, Br +0.055. That splits what two elements cause together equally between them, and would add up to the first part if second order were exact.", "Orbital moments are means over a site's atoms, projected on orthogonalised (Löwdin) atomic orbitals, in second variation, and positive where parallel to the atom's spin.", "The anisotropy field 2|K|/M would be 0.45 T, but no field, magnetic hardness or energy product is given as a value, since K's sign isn't settled.", "The dipolar part is summed over the spin density of the run without spin–orbit coupling. It leaves out each atom's field on itself, taking an atom to be all the points that lie nearest to it. With touching spheres as the atoms, it would be +0.011 meV per magnetic atom, in place of +0.005.", "In its projected form, r²SCAN sees the spin density only along the direction that is being tested, so a tilt of the spins away from that direction has no exchange field.", "The finest k-mesh has 600 points, with a smearing of 0.05 eV. The directions are compared by their free energies at that smearing. The PAW data and the cutoff, of 528 eV, are the defaults of the DFT code."]}, "run_times": {"this_property": ["r²SCAN single point (8 atoms, 75 k-points, spin-polarised): 28 s on 4 vCPUs (Intel Xeon).", "NumPy and SciPy, dipolar sum over the spin density: 12 s on 4 vCPUs (Intel Xeon).", "r²SCAN single point with force-theorem magnetic anisotropy, continued from the converged state (8 atoms, 75 k-points, 600-point k-mesh for the non-self-consistent bands, spin-polarised): 2.9 min on 4 vCPUs (Intel Xeon).", "Together these used 14 vCPU-minutes."]}}